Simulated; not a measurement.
{"formula": "Hf2CuZn3", "space_group": "Pmm2", "property": "optical response and colour of a metal", "method": {"name": "r²SCAN", "program": "dft", "known_error": "In our tests on 21 metals, its reflectance near 633 nm missed the measured one by 4 percentage points in the median, but by 19 to 28 in copper, TiN and AuAl₂, and in an earlier test by 38 in VN."}, "notes": ["The spectrum is that of independent particles, without local fields or spin–orbit coupling. The free electrons' damping isn't calculated, but taken as 0.1 eV. The transitions between bands are smeared by 0.1 eV, and their lifetimes, which would smooth peaks and dips, are left out.", "A reflectance is a flat surface's at normal incidence, and the colour is that of its mirror reflection in daylight. They and ε are means over polarisations. The film is free-standing and has that mean ε, and the sunlight is AM1.5G. The sphere is far smaller than the wavelength, and a value for a range is a mean over photon energy.", "The lowest plasmon is taken as the first energy at which ε₁ rises through zero with an ε₂ under 2, or under 5 if that zero is sharp. The strongest peak of energy loss can lie far higher. Over 8 eV ε₁ often grazes zero, so the plasmon can be many eV wide, and another zero could have counted. Its energy hasn't been tested against measurement."], "structure": {"cell": {"a": 3.088, "b": 4.252, "c": 7.375}, "sites": [["Hf", "1a", 0, 0, 0], ["Hf", "1b", 0, 0.5, 0.4806], ["Cu", "1c", 0.5, 0, 0.3247], ["Zn", "1c", 0.5, 0, 0.6562], ["Zn", "1d", 0.5, 0.5, 0.1565], ["Zn", "1d", 0.5, 0.5, 0.8219]], "relaxed_in": "r²SCAN", "starting_structure": "a calculated one from the Alexandria database"}, "values": {"unscreened_plasma_energy_of_free_electrons_eV": 4.83, "least_unscreened_plasma_energy_over_polarisations_eV": 4.01, "polarisation_of_plasmon_and_onset": "along a", "lowest_plasmon_eV": 15.82, "interband_onset_eV": null, "reflectance_percent": {"450 nm": 42, "550 nm": 51, "633 nm": 55, "650 nm": 55}, "permittivity_at_633_nm": {"ε1": -4.0, "ε2": 17}, "interband_ε2": {"0.5 eV": 40, "0.75 eV": 19, "1 eV": 17, "1.25 eV": 21, "1.5 eV": 21, "2 eV": 16, "3 eV": 9.9, "5 eV": 11}, "plasmonic_quality_−ε1/ε2_at_633_nm": 0.23, "colour_CIELAB": {"L*": 77, "a*": 1, "b*": 9, "C*": 9}, "sunlight_absorbed_by_an_opaque_piece_percent": 44, "daylight_through_a_10_nm_film_percent": 33, "width_of_hyperbolic_range_eV": 0.0, "absorption_of_a_small_sphere_in_water_um2_per_um3": {"400 to 700 nm": 19, "700 to 1350 nm": 6.7}, "mean_interband_ε2_from_800_to_2500_nm": 21}, "ground_state": {"method": "r²SCAN", "program": "dft", "energy_above_hull_meV_per_atom": 38, "magnetic_order": "none"}, "notes_on_the_results": {"notes": ["The free electrons' plasma energy is 4.83 eV (5.9 along a, 4.4 along b and 4.0 along c). The plasmon is given for light polarised along a, where the crystal conducts best. That polarisation's ε₁ first rises through zero at 3.81 eV, but with an ε₂ of 6.1 that is too damped to count as a plasmon. The lowest zero that is sharp, or has little loss, is the plasmon at 15.82 eV.", "Up to 8 eV, the mean ε₂ of the transitions between bands has local peaks of 21 at 1.5 eV and 11 at 4.8 eV. For light polarised along a, the ε₂ of the transitions between bands is already over 1 at 0.3 eV, the lowest energy that is looked at, so no onset is given. A clear window, in which it stays under 1 just above the plasmon, is looked for only where the plasmon lies under 5 eV.", "At 633 nm, by axis, ε is −14 + 22i along a, 1.1 + 15i along b and 0.90 + 15i along c. Depending on the polarisation, it reflects 69% along a, 48% along b and 47% along c, a contrast of 22 points.", "The absorption of a small sphere of it in water has no strong, clear peak between 0.5 and 5 eV, but rises to 44 μm² per μm³ by 5 eV. The sphere's plasmon needs ε₁ near −3.5 and a small ε₂.", "From 1.27 eV to 3.81 eV, ε₁ is negative for one polarisation and positive for another, and that is the widest of several such stretches. But to count as hyperbolic it has to be larger in size than ε₂ in both, and no such range is 0.05 eV wide. Within that stretch it comes nearest at 2.79 eV, where ε is −3.6 + 9.2i along a, 3.7 + 9.6i along b and 3.8 + 10i along c."]}, "run_times": {"this_property": ["r²SCAN single point with independent-particle optics (6 atoms, 600 k-points, 300-point k-mesh for the optics, 96 bands, k·p interpolation between the k-points): 98 s on 4 vCPUs (AMD EPYC)."]}}